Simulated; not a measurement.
{"formula": "Ba2NiRuO6", "space_group": "R-3m", "property": "plasma frequency and Fermi velocity", "method": {"name": "r²SCAN+U (U = 2.4 eV on Ni)", "program": "The DFT code and BoltzTraP2 26.3.1", "known_error": "In our tests on 28 metals, its plasma frequencies missed the measured ones by 13% in the median and were mostly too high, most of all in the magnets Fe and FeSn, at 1.7 and 2.6 times the measured."}, "notes": ["BoltzTraP2 interpolated the bands from 663 irreducible k-points. The sums over the Fermi surface are at 300 K, without spin–orbit coupling. The plasma frequency is Drude's, unscreened. All electrons are taken to have one mean free path λ, which isn't calculated. Correlations that make electrons heavier are left out.", "These figures depend on the U, and this method can leave a real Mott insulator metallic.", "These are the figures of the magnetic order that is given, and can change much with that order.", "The remaining notes are on the crystal's structure and ground state.", "r²SCAN+U can choose the wrong magnetic order, or give one to a crystal that really has none."], "caution": "The crystal's structure or ground state is in some doubt; see the notes after the results.", "values": {"plasma_frequency_eV": 0.75, "rms_fermi_velocity_1e5_m_per_s": 0.65, "resistivity_times_mean_free_path_1e-16_ohm_m2": 63.7, "lowest_plasma_frequency_eV": 0.68, "highest_plasma_frequency_eV": 0.85, "resistivity_times_mean_free_path_along_best_axis_1e-16_ohm_m2": 50.4, "resistivity_times_mean_free_path_along_worst_axis_1e-16_ohm_m2": 73.4, "spin_polarisation_of_current_percent": 100}, "structure": {"cell": {"a": 5.735, "c": 28.278}, "sites": [["Ba", "6c", 0, 0, 0.1266], ["Ba", "6c", 0, 0, 0.2871], ["Ni", "6c", 0, 0, 0.4083], ["Ru", "3a", 0, 0, 0], ["Ru", "3b", 0, 0, 0.5], ["O", "18h", 0.1542, 0.8458, 0.4588], ["O", "18h", 0.1589, 0.8411, 0.0389]], "relaxed_in": "r²SCAN+U (U = 2.4 eV on Ni)", "starting_structure": "a calculated one from the Alexandria database"}, "ground_state": {"method": "r²SCAN+U", "program": "dft", "energy_above_hull_meV_per_atom": 31, "magnetic_order": "ferromagnetic"}, "notes_on_the_results": {"notes": ["The plasma frequency is 0.68 eV in the ab plane and 0.85 along c, with a root mean square of 0.75.", "The resistivity times λ is 73.4 × 10⁻¹⁶ Ω m² in the ab plane and 50.4 along c, with a harmonic mean of 63.7.", "The mean plasma frequency is 0.75 eV for the majority spin and 0.00 eV for the minority spin, which add in squares. In these sums the two spins have 0.68 and 0.00 states per eV and atom. With one relaxation time, the current's spin polarisation is 100%, in favour of the majority spin.", "The remaining notes are on the crystal's structure and ground state.", "Another structure of this formula, one from Alexandria in space group Fm-3m, lies 9 meV per atom below the crystal.", "The Ru ions lie on a symmetry axis and, by a rough count from the net moment, may have their d level partly filled. Uniform strains that split it led to no clearly lower state, but no run started from a Jahn–Teller distortion that alternates from ion to ion. So r²SCAN+U could have missed a gap that needs such a distortion, or an order of the orbitals or charges.", "The crystal comes out as a metal with its U, which suits insulators: a U favours moments, and an order of charges or orbitals that would open a gap can be missed.", "The ground state leaves out spin–orbit coupling, which is strong on Ru, and can change or remove the moments, and with them the order and any gap."]}, "run_times": {"this_property": ["r²SCAN+U single point with band energies, 8 runs (20 atoms, 512 k-points, spin-polarised): from 35 s (bands at 35 k-points) to 86 s (bands at 320 k-points) on 16 vCPUs, summing to 9.6 min.", "BoltzTraP2, band interpolation and Boltzmann transport, 4 runs (20 atoms, 6 bands): from 3 s (35 irreducible k-points) to 4 s (663 irreducible k-points) on 4 vCPUs (AMD EPYC), summing to 13 s.", "Together these used 2.6 vCPU-hours."]}}